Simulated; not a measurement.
{"formula": "Ti3Mn2In", "space_group": "P4/mmm", "property": "surface energy and work function", "of": {"face": "(1 0 1)", "termination": "half a plane of TiIn, with Ti at 0.85 Å beneath it as cut"}, "method": {"name": "r²SCAN on a slab", "program": "dft", "known_error": "In our r²SCAN tests, work functions were 0.2 eV too low on average and up to 0.7 (37 faces of 16 crystals), and five elements' mean surface energies within 21% of measurement; compounds' are untested."}, "notes": ["The slab has no spin, so any moment that Mn would take up at the face is left out.", "The surface stress is rough: in our test on one face of a metal, it went from 0.8 to 1.9 N/m with the mesh and the thickness.", "The cut leaves half of one plane on each side, and a face that ends in a whole plane can have very different values.", "The cut breaks 25.9 Ti–Mn (2.51 to 2.65 Å), 16.2 Ti–Ti (2.81 to 3.06 Å), 12.9 Ti–In (2.95 Å), 6.5 In–In (3.06 Å), 6.5 Mn–Mn (3.06 Å) and 3.2 Mn–In (3.29 Å) bonds per nm², for the two new faces together.", "The slab is bare and stoichiometric. A learned potential (PET-OMat) chose its cut and starting positions, from which r²SCAN relaxed it. A reconstruction may have been missed, and no other thickness was tried."], "caution": "Some of these results are doubtful; see the notes after them.", "values": {"surface_energy_J_per_m2": 2.15, "work_function_eV": 3.94, "tensile_surface_stress_averaged_over_directions_N_per_m": 2.2, "outer_atoms_move_out_from_slab_middle_A": {"Ti": -0.36, "In": -0.47}}, "structure": {"cell": {"a": 3.057, "c": 9.637}, "sites": [["Ti", "1a", 0, 0, 0], ["Ti", "2g", 0, 0, 0.2916], ["Mn", "2h", 0.5, 0.5, 0.1591], ["In", "1d", 0.5, 0.5, 0.5]], "relaxed_in": "r²SCAN", "starting_structure": "a calculated one from the Open Quantum Materials Database", "slab": {"atoms": 60, "thickness_A": 14.6, "surface_cell": {"a": 6.12, "b": 10.11, "gamma": 90.0}}}, "ground_state": {"method": "r²SCAN", "program": "dft", "energy_above_hull_meV_per_atom": 46, "magnetic_order": "none"}, "notes_on_the_results": {"notes": ["Relaxing forms new Ti–Mn bonds of 2.34 Å in place of severed ones.", "It moves Ti atoms by up to 2.9 Å, so the values are of a face that has rearranged, and may no longer end as it was cut.", "Another cut of this face gives 2.38 J/m², as the mean of its two sides."]}, "run_times": {"this_property": ["The learned potential PET-OMat, first guess at the structure, which DFT may not use (6 atoms): 11 s on 4 vCPUs (AMD EPYC).", "The learned potential PET-OMat, screening and relaxations of candidate slabs, 3 runs (at most 112 atoms): from 72 s (1 face) to 3.9 min (13 faces) on 16 vCPUs (AMD EPYC), summing to 6.4 min.", "r²SCAN relaxation in a fixed cell, 5 runs (cell with vacuum): from 13 s (12 atoms, 144 k-points, 4 steps) to 3.1 min (60 atoms, 24 k-points, 6 steps) on 16 vCPUs (AMD EPYC), summing to 9.1 min.", "r²SCAN single point, 4 runs: from 28 s (6 atoms, 2,268 k-points) to 87 s (6 atoms, 2,484 k-points) on 4 vCPUs (Intel Xeon), summing to 4.1 min.", "r²SCAN single point, 6 runs: from 18 s (12 atoms, 1,188 k-points) to 2.1 min (60 atoms, 54 k-points, cell with vacuum) on 16 vCPUs (AMD EPYC), summing to 7.0 min.", "Together these used 6.3 vCPU-hours.", "These runs were for 5 cuts of its faces together."]}}